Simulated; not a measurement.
{"formula": "Fe2(OH)3Cl", "space_group": "C2/m", "property": "surface energy and band edges", "of": {"face": "(1 1 0)", "termination": "half a plane of Fe, with H at 0.91 Å beneath it as cut"}, "method": {"name": "r²SCAN+U (U = 2.5 eV on Fe) on a slab", "program": "dft", "known_error": "Magnets with a gap are untested, and on ten faces of other crystals ionisation energies were on average 0.8 eV too low in r²SCAN and 0.4 eV off in HSE06, and up to 1.7 and 1.1 too low. No slab in those tests had a U."}, "notes": ["The slab was started in the crystal's magnetic order, and no other was tried at the face.", "The band edges are the crystal's own, and leave out the face's states in the gap.", "The moments are sizes, for each element's outermost atoms, however deep those lie. Each is within a sphere whose radius is about 0.4 of its atom's shortest bond, so a change in that bond at the face changes the value by that alone.", "The cut leaves half of one plane on each side, and a face that ends in a whole plane can have very different values.", "The cut breaks 5.4 Fe–O (2.05 to 2.14 Å) and 2.7 Fe–Cl (2.65 Å) bonds per nm², besides 5.4 H–Cl (2.32 Å) contacts, for the two new faces together.", "The slab is bare and stoichiometric. A learned potential (PET-OMat) chose its cut and starting positions, from which r²SCAN+U relaxed it, with its middle held. A reconstruction may have been missed.", "The remaining notes are on the crystal's structure and ground state.", "In our tests on oxides, the gap in r²SCAN with a U missed measured ones by 0.5 eV on average, and was about as often too wide as too narrow.", "r²SCAN+U can choose the wrong magnetic order, or give one to a crystal that really has none.", "With a U, an order of the d orbitals can distort a crystal far more than it really does."], "caution": "Some of these results are doubtful; see the notes after them.", "structure": {"cell": {"a": 10.452, "b": 7.084, "c": 6.349, "beta": 119.04}, "sites": [["Fe", "2a", 0, 0, 0], ["Fe", "2c", 0, 0, 0.5], ["Fe", "4e", 0.25, 0.25, 0], ["O", "4i", 0.2275, 0, 0.1694], ["O", "8j", 0.0328, 0.1988, 0.7652], ["H", "4i", 0.2683, 0, 0.3423], ["H", "8j", 0.0342, 0.3035, 0.2747], ["Cl", "4i", 0.2888, 0, 0.7265]], "relaxed_in": "r²SCAN+U (U = 2.5 eV on Fe)", "starting_structure": "a calculated one from the Materials Cloud three-dimensional crystals database, as copied in the data set Massive Atomic Diversity", "slab": {"atoms": 108, "thickness_A": 16.8, "surface_cell": {"a": 6.35, "b": 11.63, "gamma": 83.7}}}, "values": {"surface_energy_J_per_m2": 0.64, "ionisation_energy_eV": 4.91, "electron_affinity_eV": 2.34, "gap_at_face_eV": 1.13, "filled_surface_states_above_valence_top_eV": 0.49, "empty_surface_states_below_conduction_bottom_eV": 0.94, "tensile_surface_stress_averaged_over_directions_N_per_m": 0.0, "outer_atoms_move_out_from_slab_middle_A": {"Fe": -0.46}, "moment_within_spheres_of_topmost_atoms_μB": {"Fe": 3.3}, "their_moment_within_spheres_in_the_crystal_μB": {"Fe": 3.44}}, "ground_state": {"method": "r²SCAN+U", "program": "dft", "energy_above_hull_meV_per_atom": 0, "magnetic_order": "ferrimagnetic"}, "notes_on_the_results": {"notes": ["Those differ slightly, which adds to the error of any difference between the runs, and can by itself fail a check.", "Relaxing moves Cl atoms by up to 1.8 Å, so the values are of a face that has rearranged, and may no longer end as it was cut.", "A calculation of the band edges in HSE06 failed.", "In the slab's middle, the orbitals that have a U started from the crystal's own filling. Near its faces they went on from a thinner slab's, which had started from that too. The free atoms were slightly shaken. Some or all of the outer Fe ions ended in another filling than the crystal's. The outer ions' other fillings weren't searched, and one may lie lower.", "The remaining notes are on the crystal's structure and ground state.", "The crystal's relaxation began in space group R-3m with 18 atoms in the primitive cell, and didn't keep that symmetry.", "Its opposed Fe moments are equal, as in an antiferromagnet, and it counts as ferrimagnetic only because no symmetry relates their sites."]}, "run_times": {"this_property": ["The learned potential PET-OMat, first guess at the structure, which DFT may not use (18 atoms): 7 s on 4 vCPUs (AMD EPYC).", "The learned potential PET-OMat, screening and relaxations of candidate slabs, 3 runs (at most 96 atoms): from 2.1 min (1 face) to 9.9 min (12 faces) on 16 vCPUs (AMD EPYC), summing to 18 min.", "r²SCAN+U single point, 11 runs (spin-polarised): from 14 s (54 atoms, 4 k-points, cell with vacuum) to 13 min (90 atoms, 12 k-points, cell with vacuum) on 16 vCPUs, summing to 28 min.", "r²SCAN+U single point, 2 runs (18 atoms, 72 k-points, spin-polarised): 28 to 45 s each on 4 vCPUs (Intel Xeon).", "r²SCAN+U relaxation in a fixed cell, 7 runs (spin-polarised): from 28 s (18 atoms, 72 k-points, 6 steps) to 4.4 min (108 atoms, 6 k-points, cell with vacuum, 9 steps) on 16 vCPUs, summing to 15 min.", "r²SCAN+U single point with band energies, 3 runs (spin-polarised, cell with vacuum): from 3.8 min (108 atoms, 8 k-points, bands at 17 k-points) to 4.3 min (90 atoms, 12 k-points, bands at 20 k-points) on 16 vCPUs, summing to 12 min.", "r²SCAN+U single point with band energies (18 atoms, 36 k-points, bands at 1 k-point, spin-polarised): 17 s on 4 vCPUs (Intel Xeon).", "HSE06 single point with band energies (18 atoms, 36 k-points, bands at 3 k-points, spin-polarised): 2.0 min on 16 vCPUs (Intel Xeon).", "HSE06 single point, with its SCF unconverged, 2 runs (4 k-points, spin-polarised, cell with vacuum): 3.7 min (54 atoms) and 12 min (72 atoms) on 16 vCPUs (AMD EPYC).", "HSE06 single point (54 atoms, 4 k-points, spin-polarised, cell with vacuum): 76 min on 16 vCPUs (Intel Xeon).", "r²SCAN+U relaxation in a fixed cell, with its SCF unconverged (54 atoms, 9 k-points, spin-polarised, cell with vacuum): 13 min on 16 vCPUs (Intel Xeon).", "r²SCAN+U relaxation in a fixed cell (54 atoms, 9 k-points, spin-polarised, cell with vacuum, 16 steps): 62 min on 32 vCPUs (Intel Xeon).", "r²SCAN+U relaxation in a fixed cell (72 atoms, 6 k-points, spin-polarised, cell with vacuum, 10 steps): 65 min on 16 vCPUs (Intel Xeon).", "HSE06 single point, unfinished (72 atoms, 4 k-points, spin-polarised, cell with vacuum): 6.3 h on 16 vCPUs (Intel Xeon).", "Together these used 199 vCPU-hours.", "These runs were for 3 cuts of its faces together."]}}